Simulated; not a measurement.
{"formula": "ErH3", "space_group": "Fm-3m", "property": "orbital make-up of the electronic states", "method": {"name": "r²SCAN, with Löwdin's projections of the states", "program": "our DFT code", "known_error": "In our tests on 61 crystals, our DFT code and VASP agreed within 0.05 eV on a centre and 1 point on a share nine times in ten, but another choice of orbitals often changes a share by 10 to 60% of itself, and typically moves a centre by 0.1 eV, or by 0.3 for an early metal's d and 0.7 for a metal's p."}, "notes": ["Our DFT code projects the states on free atoms' orbitals, made orthogonal by Löwdin's method, and our own script averages over energy, so counts and shares are approximate.", "A shell's centre is the mean energy of the middle 80% of its filled states, over all its element's atoms, and its marks are the means around their 10% and 90% points. Its count includes its share of the bonds, so a formally empty shell has one too.", "Energies are from the Fermi level, and states are counted down to −12 eV, or −17 for Er 5d. A shell may have gaps between its marks, so its centre is a mean and needn't be a level. Weight in a distant band can pull a mark far out, and the centre too.", "Densities of states are of both spins, and are converged to about 5%, except beside narrow peaks and in dips. Those at the Fermi level are averaged over about 0.1 eV, so beside a steep edge they take in its tail.", "The rest of the states lies in shells that aren't named, such as most elements' outer s, or in no orbital, as between the atoms. Most metals' empty p shells aren't projected on, so their neighbours' counts and shares take in part of that weight.", "The d shell of Er is wide enough to take in part of the neighbours' states, so its weight in the filled states and at the Fermi level can be too high.", "The remaining notes are on the crystal's structure and ground state.", "Er is calculated as trivalent, with its 4f electrons held in the core, so their moment and levels are left out. Its PAW file is pslibrary's, regenerated with an added f projector that was set by agreement with VASP."], "caution": "The crystal's structure or ground state is in some doubt; see the notes after the results.", "structure": {"cell": {"a": 5.067}, "sites": [["Er", "4a", 0, 0, 0], ["H", "4b", 0.5, 0.5, 0.5], ["H", "8c", 0.25, 0.25, 0.25]], "relaxed_in": "r²SCAN", "starting_structure": "a calculated one from the Open Quantum Materials Database"}, "values": {"filled_shells": {"Er 5d": {"electrons_per_atom": 2.1, "centre_eV": -5.99, "lower_mark_eV": -7.8, "upper_mark_eV": -3.3}, "H 1s": {"electrons_per_atom": 1.1, "centre_eV": -6.18, "lower_mark_eV": -8.9, "upper_mark_eV": -3.0}}, "states_at_the_fermi_level_per_eV_per_atom": 0.063, "mean_states_per_eV_per_atom_in_ranges_from_the_fermi_level": {"−1.5 to 0 eV": 0.021, "−0.3 to 0 eV": 0.022, "0 to 0.3 eV": 0.14, "0 to 1.5 eV": 0.34}, "shares_at_the_fermi_level_percent": {"Er 5d": 91, "H 1s": 8, "the rest": 1}, "states_at_the_fermi_level_per_eV_per_atom_of_its_element": {"Er 5d": 0.23, "H 1s": 0.007}}, "ground_state": {"method": "r²SCAN", "program": "our DFT code", "energy_above_hull_meV_per_atom": 91, "magnetic_order_without_4f_moments": "none"}, "repeats": [{"of": "the analysis of the shells", "report": ["Our own script projected VASP's r²SCAN states of our DFT code's structure on free atoms' orbitals, made orthogonal by Löwdin's method, so counts and shares are approximate.", "Filled states per atom, of the shells that this analysis covers, with their centre, and in brackets their mean energies around the 10% and the 90% mark: Er 5d, 2.2 electrons at −6.03 eV (−7.91 to −3.34); H 1s, 1.1 electrons at −6.19 eV (−9.02 to −2.98).", "Energies are from the Fermi level, and states are counted down to −12 eV, or −17 for Er 5d. A shell may have gaps between its marks, and a little weight in a distant band can pull either one far out. The d shell of Er is wide enough to take in part of its neighbours' states, so its count can be too high."]}, {"of": "the analysis of the Fermi level", "report": ["Our own script projected VASP's r²SCAN states of our DFT code's structure on free atoms' orbitals, made orthogonal by Löwdin's method, so counts and shares are approximate.", "States at the Fermi level, per eV and per atom of each element: Er 5d 0.237 and H 1s 0.007. So the states there are 91% Er 5d, 8% H 1s and 1% in other orbitals. The d shell of Er is wide enough to take in part of its neighbours' states, so its share can be too high.", "All the states, of both spins, per eV and atom: 0.065 at the Fermi level. Below it they average 0.022 over 0.3 eV and 0.021 over 1.5 eV, and above it 0.140 and 0.341.", "Within 1.5 eV of the Fermi level, and averaged over about 0.1 eV, that density is highest (0.53) at +0.95 eV, and stays above half of that from +0.38 to +1.48 eV. It is lowest (0.013) at −0.25 eV."]}], "notes_on_the_results": {"notes": ["Within 1.5 eV of the Fermi level the density of states, per eV and atom and averaged over about 0.1 eV, is highest (0.54) at +0.95 eV. It stays above half of that from +0.38 to +1.48 eV. Within 1.5 eV of the Fermi level it is lowest (0.013) at −0.25 eV.", "The remaining notes are on the crystal's structure and ground state.", "The crystal lies 91 meV per atom above another structure of this formula, one from the Materials Project in space group P-3c1."]}, "run_times": {"this_property": ["Our DFT code, r²SCAN single point with density of states (4 atoms, 12×12×12 k-mesh, 22×22×22 k-mesh for the density of states): 4 s on 4 vCPUs (AMD EPYC)."]}}